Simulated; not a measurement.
{"formula": "BaDyCuTe3", "space_group": "Cmcm", "property": "barrier to an ion's migration", "of": {"ion": "Cu", "charge": 1, "mechanism": "vacancy", "path": "the easiest"}, "method": {"name": "HSE06 in a supercell, on paths from nudged elastic bands in the learned potential PET-OMat", "program": "Our DFT code, with UPET 0.3.1 and ASE 3.30 for the paths", "known_error": "In our tests on 21 barriers of charged defects in insulators, nearly all of them vacancies, HSE06 missed the measured one by 0.16 eV on average and was too low in 17, where r²SCAN missed by 0.13 eV."}, "notes": ["The barrier is the least energy, above the lowest form of one isolated vacancy, at which the hops that were found join into an endless path. The energy to make the vacancy, its binding to other defects, and zero-point motion are left out.", "The supercell has 60 atoms and repeats every 11.3 Å, with the crystal's lattice held. The vacancy is made by removing Cu⁺, against a uniform background charge, so no polaron goes with it. The lattice is r²SCAN+rVV10's, and HSE06's own could give another barrier. Nothing is added to HSE06 for the dispersion forces that the ground state's method has. The potential has no notion of charge, so its own energies may be those of another charge.", "The potential's own figures and the size corrections come from structures that the learned potential PET-OMat relaxed and DFT didn't. The potential was trained on PBE, and has no notion of charge.", "Each energy has its own size correction, for the strain between the defect and its periodic copies, which the potential finds in a cell of 240 atoms.", "HSE06 samples the supercell's whole zone with a mesh of 4 k-points.", "The search follows a limited number of forms and hops, and can miss a lower path.", "Fixed settings of the search for hops, unless a run says otherwise: BFGS relaxes the defect's forms to 0.015 eV/Å or for 150 steps, whichever comes first. Each hop is first relaxed halfway along, in up to 5 of the roomiest ways past the atoms in between. Only hops that may bear on a barrier, and a few more, get a band, by one of those ways. Another way gets one only if its middle lies below that band's top, so a lower way can be missed. A band starts with 5 to 9 images between its ends, and has springs of 1 eV/Å² and the improved tangent. FIRE moves it to 0.3 eV/Å or for 25 steps, and then, with its top image climbing and looser limits for the others, to 0.04 eV/Å or for 80 steps. A band that passes a resting place is split there. A top image that hasn't settled is then moved on its own, by BFGS. A hop is given up if its ends relax to other places, if over 0.12 eV/Å is left on its top image, or if an atom jumps over 2.2 Å between images. In a larger cell BFGS relaxes each form and saddle to 0.01 eV/Å or for 110 steps, with a saddle kept from moving along its unstable mode, or along its band if none is found. It counts as lost there if its fastest atom's distance to one of its 4 nearest neighbours changes by over 0.3 Å. Any band still running 120 minutes into the search is stopped, and so is any relaxation at 180 minutes.", "Fixed settings of the denser bands in PET-OMat: up to 12 hops that still have no saddle, and may decide the easiest path or the barrier that was asked for, get such bands from two starts, and keep the lower. Those have 7 to 35 images between their ends, whatever number the run has set, and springs of 5 eV/Å². FIRE moves them whole for up to 250 steps, and only then do their top images climb, by BFGS. They are given up 220 minutes into the search, and in this potential the search's other two limits on time are 180 minutes longer than usual.", "Fixed settings of DFT's correction of a hop: it takes up to 10 quasi-Newton steps, which start from the potential's force constants and move no atom over 0.2 Å. They end once the next is predicted to change the energy by under 0.02 eV, or 0.06 after the last that is allowed, and that change is added. A saddle whose first forces reach 0.15 eV/Å (rms) is also tested by a step off it, if any step is left. HSE06 takes its own such steps after the semilocal functional's, from that one's geometry and force constants wherever it has settled the cell.", "The values leave out spin–orbit coupling.", "The remaining notes are on the crystal's structure and ground state.", "Dy is calculated as trivalent, with its 4f electrons held in the core, so their moment and levels are left out. Its PAW file is pslibrary's, regenerated with an added f projector that was set by agreement with VASP.", "r²SCAN+rVV10 puts Cu's and Ag's filled d levels too high, so such a compound's gap is typically 0.6 to 1.1 eV too narrow, and can close.", "With spin–orbit coupling a gap in r²SCAN+rVV10 is usually too narrow, so it needn't be nearer the real one than the gap without.", "The ground state's values with spin–orbit coupling are our DFT code's without it, plus the changes that VASP finds in r²SCAN, since our DFT code can't add it with our PAW files that hold 4f electrons in the core."], "caution": "Some of these results are doubtful; see the notes after them.", "structure": {"cell": {"a": 4.401, "b": 14.794, "c": 11.325}, "sites": [["Ba", "4c", 0, 0.2507, 0.25], ["Dy", "4a", 0, 0, 0], ["Cu", "4c", 0, 0.5331, 0.25], ["Te", "4c", 0, 0.9305, 0.25], ["Te", "8f", 0, 0.3628, 0.5609]], "relaxed_in": "r²SCAN+rVV10", "starting_structure": "a calculated one from the Materials Project"}, "values": {"barrier_eV": 1.4, "path_crosses_the_crystal": "along a", "hops_calculated_in_DFT": [{"between": "two Cu sites", "length_Å": 4.4, "direction": "along a", "saddle_above_the_lowest_form_eV": 1.4}], "neighbours_of_the_moving_ion": {"at_the_limiting_saddle": "3 Te at 2.49 to 2.73 Å and 1 Dy at 2.79 Å", "nearest_other_atom_there": "Ba at 3.01 Å", "nearest_Te_there_had_they_not_moved": "2.22 to 2.89 Å", "nearest_Te_when_it_is_on_its_lattice_site": "4 at 2.64 to 2.67 Å"}, "size_correction_in_the_barrier_eV": -0.02, "by_the_learned_potential_alone": {"barrier_eV": 1.31, "energies_along_the_limiting_hop_without_size_correction_eV": [0.0, 0.12, 0.35, 0.73, 1.17, 1.33, 1.17, 0.73, 0.35, 0.13, 0.0], "limiting_hop_bows_by_Å": 0.8}}, "ground_state": {"method": "r²SCAN+rVV10", "program": "our DFT code", "energy_above_hull_meV_per_atom": 0, "magnetic_order_without_4f_moments": "none"}, "notes_on_the_results": {"notes": ["For comparison, r²SCAN+rVV10 by our DFT code puts the limiting saddle 1.37 eV above the same form of the vacancy, with the same correction for the cell's size, where HSE06 has 1.40. r²SCAN+rVV10's forces were already small for the vacancy, which it left as the potential had relaxed it.", "On the vacancy as the potential had relaxed it, HSE06 found forces of 0.09 eV/Å (rms), and took 1 step, which moved atoms by up to 0.03 Å. On the saddle as r²SCAN+rVV10 had relaxed it, HSE06 found forces of 0.08 eV/Å (rms), and took 1 step, which moved atoms by up to 0.11 Å.", "Of 4 candidate hops, the potential has a finished band for each. With no correction for the cell's size, it has the limiting hop's top at 1.33 eV. The lowest hops that this calculation left to the potential are one of 5.75 Å in the bc plane, with its top at 1.77 eV; one of 7.72 Å along ⟨110⟩, at 1.85 eV by a path that bows 3.8 Å; one of 7.24 Å, at 1.88 eV by a path that bows 2.8 Å.", "HSE06's barrier was sought only for the easiest path. In the semilocal functional, the easiest path takes 1.37 eV, and joining hops into one network in all three directions takes 1.89 eV, by a calculation that rests partly on structures which only the potential relaxed. As the potential relaxes it, the path of the 1.89 eV hop bows 2.8 Å, so there may be other ways between its ends, which weren't followed.", "To the potential this lattice is squeezed, with a mean pressure of 1.2 GPa, which can shift its own values.", "In the supercell the potential has 1.33 eV for the saddle that limits its own easiest path, and on the same structures, with no atom moved, a second potential, MACE-MPA-0, has 1.27 eV.", "The remaining notes are on the crystal's structure and ground state.", "The ground state's band edges weren't searched for again with spin–orbit coupling, so its gap with that may be too wide."]}, "run_times": {"this_property": ["Our DFT code, HSE06 single point (12 atoms, 24 k-points): 1.7 min on 16 vCPUs (Intel Xeon).", "Our DFT code, HSE06 single point, 4 runs (59 atoms, 4 k-points, charged cell): 25 to 36 min each on 32 vCPUs (Intel Xeon), summing to 2.0 h.", "Our DFT code, r²SCAN+rVV10 single point (12 atoms, 24 k-points): 12 s on 4 vCPUs (Intel Xeon).", "Our DFT code, r²SCAN+rVV10 single point, 3 runs (59 atoms, 4 k-points, charged cell): 21 to 42 s each on 16 vCPUs (Intel Xeon), summing to 1.7 min.", "The learned potential PET-OMat, relaxations and nudged elastic bands for a vacancy's hops, then single points of the smaller cell in MACE-MPA-0 (59 atoms, at least 4 paths, minima and saddles relaxed again with 239 atoms): 5.6 min on 16 vCPUs (Intel Xeon).", "The learned potential PET-OMat, finite-difference Hessian to precondition DFT's steps, 2 runs (59 atoms): 23 to 25 s each on 4 vCPUs (AMD EPYC).", "Together these used 68 vCPU-hours."]}}